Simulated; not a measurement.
{"formula": "AgPd(IO3)3", "space_group": "P-1", "property": "the gap and the moments in a hybrid functional", "method": {"name": "a hybrid functional, starting from the crystal as relaxed in r²SCAN", "program": "dft", "settings": {"hybrid": "r2SCAN0"}, "run_in": "r²SCAN0", "as_run": ["The DFT code calculated the crystal as relaxed in r²SCAN, with no atom moved, in r²SCAN0, which has 25% exact exchange at every range, with the rest of exchange and correlation from r²SCAN."], "in_general": "Bands and any moments are made self-consistent in the hybrid from the ground state's magnetic order, with atoms held and without spin–orbit coupling. The less a crystal screens, the more exact exchange it needs. In our tests against 125 nonmagnetic solids' measured gaps, HSE06 was mostly nearer where PBE0 gave under 5 eV, which averaged 0.5 too wide. PBE0 was nearer above. Beyond 6.5 eV both fell short. The DFT code gives the levels and the moments, and our own scripts find the band edges among them."}, "notes": ["The DFT code calculated the crystal as relaxed in r²SCAN, with no atom moved, in r²SCAN0, which has 25% exact exchange at every range, with the rest of exchange and correlation from r²SCAN."], "structure": {"cell": {"a": 7.385, "b": 8.078, "c": 8.519, "alpha": 63.18, "beta": 76.7, "gamma": 82.74}, "sites": [["Ag", "2i", 0.3085, 0.164, 0.1635], ["Pd", "1a", 0, 0, 0], ["Pd", "1b", 0, 0, 0.5], ["I", "2i", 0.2588, 0.6448, 0.7632], ["I", "2i", 0.2815, 0.2054, 0.5992], ["I", "2i", 0.3045, 0.7114, 0.2145], ["O", "2i", 0.0817, 0.2222, 0.7703], ["O", "2i", 0.107, 0.861, 0.7236], ["O", "2i", 0.137, 0.2272, 0.438], ["O", "2i", 0.2198, 0.56, 0.0018], ["O", "2i", 0.2724, 0.9329, 0.014], ["O", "2i", 0.3253, 0.4466, 0.5065], ["O", "2i", 0.3319, 0.828, 0.3469], ["O", "2i", 0.4512, 0.3282, 0.8649], ["O", "2i", 0.4781, 0.764, 0.6874]], "relaxed_in": "r²SCAN", "starting_structure": "a measured one from the Crystallography Open Database"}, "values": {"band_gap_by_r²SCAN0_in_eV": 4.34}, "notes_on_the_results": {"notes": ["Band gap (r²SCAN0): 4.34 eV, indirect, from the zone-boundary point k = (0, 0.5, 0) to the zone-boundary point k = (0.5, 0, 0). The least direct gap is 4.40 eV, at the zone-boundary point k = (0.5, 0, 0). r²SCAN's own gap is 1.87 eV, from the zone-boundary point k = (0, 0.5, 0) to the zone-boundary point k = (0.5, 0, 0.5), and its least direct gap is 1.93 eV. Here k is in the reciprocal axes of the conventional cell."]}, "run_times": {"this_calculation": ["r²SCAN0 single point with band energies (28 atoms, 3×3×3 k-mesh, bands at 8 k-points): 44 s on 32 vCPUs (AMD EPYC)."]}}